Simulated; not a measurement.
{"material": "amorphous Nb₀.₇Ti₀.₃O₁.₄₃N₀.₆₁ on Si", "family": "amorphous insulators on silicon, germanium and other cubic channels", "design": {"channel": "Si", "host": "Nb", "guest": "Ti", "share": 0.3, "nitrogen": 0.3}, "what": "one periodic stack of amorphous Nb₀.₇Ti₀.₃O₁.₄₃N₀.₆₁ and Si(001), with two interfaces", "formula": "Nb28Ti12N28O68Si88", "method": "A stack is periodic, with two abrupt interfaces on Si(001), and has no native oxide, interlayer, hydrogen or fixed charge. The insulator has just enough extra anions to take the electrons of the faces' cut bonds. The insulator was melted and quenched between the faces by the learned potential PET-MAD, with every mass set to 25 u, under restraints that keep the channel whole, its back bonds free of anions, the anions apart and the film unpolarised. Then r²SCAN relaxed it for up to about eight steps at one k-point, with the channel's inner planes held, and lined up the two sides by the potentials at their atoms. The insulator's edges are medians over 6 cells of the glass alone, which PET-MAD quenched and r²SCAN relaxed. They are from PBE0 with 1/ε∞ of exact exchange, in one snapshot of PET-MAD's zero-point and 300 K vibrations. The channel's edges are HSE06's at r²SCAN's lattice, with the valence edge raised as spin–orbit coupling raises r²SCAN's. The code is our DFT code, but for the channel's lattice and spin–orbit shift and the glass's ε∞, which are VASP's.", "check_against_measurements": {"summary": "This method failed its check, against internal photoemission from one group on 12 channels and photoemission from seven groups on silicon. Between channels, a change in the insulator's conduction edge over the channel's valence edge was 0.68 eV off (root mean square), where 0.5 was allowed and predicting no change gives 0.70. A change of insulator was 0.69 eV off for electrons, against 0.64, and 0.87 for holes, against 0.92. Without silica, both were about twice as far off as predicting no change. Against internal photoemission, the conduction edges of insulators other than silica lay 0.5 eV too low on silicon, on average, and 0.5 eV too high on germanium. Barriers for holes were 0.7 eV too high on average, and Al₂O₃'s and HfO₂'s on silicon 0.9 to 2.3 eV too high. Nine of the alloy channels weren't compared, SiGe among them. The channel's gap, which the barrier for electrons subtracts, is unchecked, as are the density, the permittivity and the bonds.", "properties": {}}, "caveats": ["The potential feels no long-range field, and it sets where the ions near the interface end up, and so the interface's dipole. Melting eight pairs again in r²SCAN moved their mean barriers by up to 0.7 eV, and the standard errors leave that out.", "A stack has a gap if r²SCAN gives it over 0.3 eV at its one k-point. The others are averaged in, and the mean is unsound if they are the majority.", "By our own rule, a cell is partly crystallised if its cations' strongest Bragg peak is over half a perfect crystal's. Glassy ones have 0.15 to 0.4 of it, and some lie between.", "The hybrid's gaps of these glasses can miss those of real films by about 2 eV either way. Silica's is 9.9 eV against a measured 8.9 (Afanas'ev and Stesmans, 2000)."], "this_stack": {"electron_barrier_ev": null, "hole_barrier_ev": null, "r2scan_gap_at_one_k_point_ev": 0.007}, "mean_of_all_stacks": {"electron_barrier_ev": null, "hole_barrier_ev": null, "percent_with_a_gap": 20.0}, "partly_crystallised": false, "strongest_bragg_peak_of_the_cations": 0.172, "mean_atom_of_the_channel_faces": {"bonds_to_insulator_anions": 2.0, "bonds_to_insulator_cations": 0.125, "bonds_along_the_face": 0.0, "share_with_under_four_bonds": 0.0}, "largest_force_left_ev_angstrom": 0.135, "quench_ps": 14.4, "structure_from_learned_potential": {"lattice_angstrom": [[10.88, 0.0, 0.0], [0.0, 10.88, 0.0], [0.0, 0.0, 34.136]], "sites_fractional": [["Si", 0.0165, 0.0174, 0.3929], ["Si", 0.2094, 0.2308, 0.4024], ["Si", 0.9597, 0.4912, 0.4051], ["Si", 0.2489, 0.7771, 0.3932], ["Si", 0.4692, 0.9446, 0.4108], ["Si", 0.776, 0.2743, 0.403], ["Si", 0.5058, 0.5449, 0.4015], ["Si", 0.7306, 0.7285, 0.398], ["Si", 0.1146, 0.3851, 0.363], ["Si", 0.3733, 0.1165, 0.3681], ["Si", 0.1225, 0.8853, 0.3516], ["Si", 0.3643, 0.6305, 0.3563], ["Si", 0.6175, 0.3774, 0.3657], ["Si", 0.868, 0.1319, 0.3584], ["Si", 0.6172, 0.876, 0.3618], ["Si", 0.8688, 0.6212, 0.3574], ["Si", 0.0005, 0.2537, 0.3198], ["Si", 0.2592, 0.0087, 0.3184], ["Si", 0.9963, 0.7467, 0.3181], ["Si", 0.2453, 0.4951, 0.3194], ["Si", 0.4964, 0.2466, 0.3243], ["Si", 0.7457, 0.999, 0.3204], ["Si", 0.4999, 0.752, 0.3187], ["Si", 0.7418, 0.4943, 0.3199], ["Si", 0.125, 0.125, 0.2789], ["Si", 0.375, 0.375, 0.2789], ["Si", 0.125, 0.625, 0.2789], ["Si", 0.375, 0.875, 0.2789], ["Si", 0.625, 0.125, 0.2789], ["Si", 0.875, 0.375, 0.2789], ["Si", 0.625, 0.625, 0.2789], ["Si", 0.875, 0.875, 0.2789], ["Si", 0.0, 0.0, 0.239], ["Si", 0.25, 0.25, 0.239], ["Si", 0.0, 0.5, 0.239], ["Si", 0.25, 0.75, 0.239], ["Si", 0.5, 0.0, 0.239], ["Si", 0.75, 0.25, 0.239], ["Si", 0.5, 0.5, 0.239], ["Si", 0.75, 0.75, 0.239], ["Si", 0.125, 0.375, 0.1992], ["Si", 0.375, 0.125, 0.1992], ["Si", 0.125, 0.875, 0.1992], ["Si", 0.375, 0.625, 0.1992], ["Si", 0.625, 0.375, 0.1992], ["Si", 0.875, 0.125, 0.1992], ["Si", 0.625, 0.875, 0.1992], ["Si", 0.875, 0.625, 0.1992], ["Si", 0.0, 0.25, 0.1594], ["Si", 0.25, 0.0, 0.1594], ["Si", 0.0, 0.75, 0.1594], ["Si", 0.25, 0.5, 0.1594], ["Si", 0.5, 0.25, 0.1594], ["Si", 0.75, 0.0, 0.1594], ["Si", 0.5, 0.75, 0.1594], ["Si", 0.75, 0.5, 0.1594], ["Si", 0.125, 0.125, 0.1195], ["Si", 0.375, 0.375, 0.1195], ["Si", 0.125, 0.625, 0.1195], ["Si", 0.375, 0.875, 0.1195], ["Si", 0.625, 0.125, 0.1195], ["Si", 0.875, 0.375, 0.1195], ["Si", 0.625, 0.625, 0.1195], ["Si", 0.875, 0.875, 0.1195], ["Si", 0.9982, 0.9983, 0.078], ["Si", 0.2558, 0.2467, 0.0808], ["Si", 0.9937, 0.502, 0.0793], ["Si", 0.2451, 0.7552, 0.0779], ["Si", 0.4951, 0.0015, 0.0783], ["Si", 0.7518, 0.2517, 0.0795], ["Si", 0.496, 0.4983, 0.0801], ["Si", 0.7531, 0.7482, 0.0792], ["Si", 0.1265, 0.3711, 0.0453], ["Si", 0.3676, 0.1253, 0.036], ["Si", 0.1164, 0.8741, 0.0347], ["Si", 0.3692, 0.6218, 0.0404], ["Si", 0.622, 0.3746, 0.0409], ["Si", 0.8748, 0.1272, 0.0385], ["Si", 0.6284, 0.8764, 0.0413], ["Si", 0.8684, 0.6216, 0.0359], ["Si", 0.0235, 0.2386, 0.0021], ["Si", 0.2142, 0.0298, 0.9954], ["Si", 0.009, 0.7238, 0.9937], ["Si", 0.2171, 0.515, 0.003], ["Si", 0.5247, 0.229, 0.0001], ["Si", 0.732, 0.0176, 0.9996], ["Si", 0.5187, 0.7294, 0.0057], ["Si", 0.7152, 0.5149, 0.9969], ["N", 0.385, 0.3277, 0.746], ["O", 0.0426, 0.5573, 0.8924], ["O", 0.2896, 0.2448, 0.5995], ["Nb", 0.5905, 0.8351, 0.8635], ["Nb", 0.7407, 0.1335, 0.5572], ["O", 0.8511, 0.718, 0.6631], ["O", 0.055, 0.9102, 0.6789], ["O", 0.4298, 0.9462, 0.886], ["N", 0.3816, 0.047, 0.7332], ["N", 0.7335, 0.4425, 0.9533], ["O", 0.1121, 0.1179, 0.4112], ["Nb", 0.3221, 0.682, 0.4661], ["O", 0.989, 0.8137, 0.5032], ["O", 0.2207, 0.2869, 0.447], ["Ti", 0.1386, 0.5482, 0.5474], ["Nb", 0.2575, 0.1149, 0.5644], ["Ti", 0.6975, 0.1776, 0.7568], ["N", 0.9149, 0.0981, 0.5806], ["Ti", 0.2053, 0.3564, 0.6295], ["N", 0.3663, 0.8292, 0.4225], ["O", 0.0173, 0.1551, 0.8256], ["O", 0.2297, 0.5027, 0.6685], ["O", 0.2213, 0.766, 0.9058], ["O", 0.8574, 0.2452, 0.7555], ["Ti", 0.3494, 0.0608, 0.8495], ["O", 0.2146, 0.5872, 0.4966], ["Nb", 0.671, 0.0687, 0.4733], ["N", 0.7897, 0.9655, 0.9575], ["O", 0.4515, 0.0937, 0.6541], ["O", 0.8209, 0.3001, 0.5563], ["Ti", 0.4323, 0.5782, 0.8624], ["O", 0.4305, 0.6212, 0.6243], ["O", 0.2046, 0.9388, 0.543], ["O", 0.5899, 0.2439, 0.7941], ["Ti", 0.1818, 0.7011, 0.7649], ["Nb", 0.4284, 0.1846, 0.7019], ["O", 0.1158, 0.3696, 0.7415], ["Ti", 0.0973, 0.1474, 0.9155], ["O", 0.4744, 0.7269, 0.8958], ["O", 0.5935, 0.2223, 0.7141], ["O", 0.7611, 0.0917, 0.8065], ["Nb", 0.1183, 0.8982, 0.6267], ["O", 0.976, 0.3473, 0.9703], ["O", 0.7224, 0.7984, 0.8949], ["Ti", 0.8654, 0.8859, 0.921], ["O", 0.9765, 0.0362, 0.8981], ["O", 0.9847, 0.5918, 0.5684], ["Ti", 0.9921, 0.7542, 0.6884], ["N", 0.0097, 0.4019, 0.814], ["O", 0.2347, 0.4281, 0.9618], ["O", 0.3198, 0.1344, 0.8011], ["N", 0.8787, 0.3732, 0.4195], ["O", 0.7349, 0.6775, 0.5964], ["O", 0.2925, 0.2877, 0.679], ["O", 0.5057, 0.8199, 0.5836], ["Nb", 0.4941, 0.6084, 0.7787], ["O", 0.9574, 0.7792, 0.9525], ["O", 0.5904, 0.8569, 0.6519], ["N", 0.5091, 0.6984, 0.8251], ["Nb", 0.5226, 0.9844, 0.6165], ["Nb", 0.0106, 0.2621, 0.7805], ["O", 0.5061, 0.2885, 0.9566], ["Ti", 0.2311, 0.0243, 0.7686], ["N", 0.0748, 0.6992, 0.6409], ["Nb", 0.6722, 0.6943, 0.7191], ["O", 0.623, 0.6331, 0.4123], ["O", 0.4025, 0.0225, 0.5726], ["N", 0.6569, 0.0683, 0.6014], ["Nb", 0.9708, 0.9824, 0.5397], ["O", 0.1146, 0.1252, 0.7543], ["Nb", 0.7945, 0.9134, 0.7801], ["N", 0.0994, 0.5989, 0.9809], ["O", 0.0031, 0.8223, 0.8702], ["N", 0.0807, 0.1388, 0.5294], ["O", 0.2532, 0.3355, 0.8264], ["O", 0.2023, 0.96, 0.8249], ["O", 0.6172, 0.1626, 0.5193], ["O", 0.3036, 0.2219, 0.5213], ["Nb", 0.2568, 0.4251, 0.7202], ["N", 0.6596, 0.0054, 0.7467], ["O", 0.8139, 0.796, 0.7374], ["O", 0.6167, 0.6283, 0.9898], ["Nb", 0.4147, 0.3069, 0.8009], ["Ti", 0.1132, 0.6975, 0.8691], ["Nb", 0.3583, 0.8438, 0.9248], ["Nb", 0.5034, 0.9345, 0.7581], ["N", 0.7093, 0.2651, 0.883], ["N", 0.543, 0.9813, 0.4522], ["O", 0.2623, 0.5556, 0.8652], ["N", 0.4543, 0.4682, 0.8162], ["O", 0.6218, 0.1177, 0.9927], ["N", 0.2802, 0.8339, 0.6206], ["O", 0.6478, 0.0065, 0.8725], ["Nb", 0.3306, 0.8288, 0.5598], ["O", 0.2406, 0.8518, 0.7567], ["N", 0.2324, 0.6881, 0.5652], ["N", 0.5204, 0.7657, 0.7401], ["N", 0.6505, 0.5722, 0.756], ["O", 0.8069, 0.7684, 0.438], ["O", 0.5218, 0.481, 0.8948], ["Nb", 0.2514, 0.6381, 0.6225], ["O", 0.4224, 0.5583, 0.4433], ["O", 0.9835, 0.5888, 0.4421], ["N", 0.1144, 0.1381, 0.9741], ["N", 0.9736, 0.8577, 0.5868], ["Nb", 0.5862, 0.7052, 0.6242], ["Nb", 0.6224, 0.3659, 0.9208], ["Nb", 0.6458, 0.1562, 0.8473], ["O", 0.1486, 0.0589, 0.6084], ["O", 0.0614, 0.6711, 0.7301], ["Nb", 0.9836, 0.2568, 0.5677], ["O", 0.4769, 0.9527, 0.8127], ["N", 0.8123, 0.0121, 0.5169], ["O", 0.6244, 0.6175, 0.6713], ["Nb", 0.0748, 0.4533, 0.9398], ["O", 0.1661, 0.7292, 0.4332], ["O", 0.3903, 0.7664, 0.508], ["Nb", 0.1313, 0.4193, 0.8522], ["Ti", 0.1654, 0.2637, 0.4972], ["O", 0.4631, 0.1895, 0.8551], ["O", 0.9898, 0.9232, 0.4294], ["O", 0.086, 0.3786, 0.529], ["Nb", 0.9777, 0.7638, 0.4526], ["O", 0.0461, 0.3129, 0.6167], ["O", 0.2263, 0.0972, 0.8868], ["O", 0.306, 0.5787, 0.7513], ["O", 0.4444, 0.7912, 0.9695], ["N", 0.0965, 0.3195, 0.8992], ["Nb", 0.0369, 0.9832, 0.8405], ["O", 0.1321, 0.6836, 0.8157], ["N", 0.9598, 0.9283, 0.796], ["Nb", 0.9171, 0.7035, 0.6053], ["N", 0.7231, 0.1774, 0.4377], ["O", 0.7086, 0.8319, 0.8171], ["O", 0.2771, 0.9623, 0.9573], ["N", 0.2145, 0.4831, 0.5929]]}, "structure_after_r2scan": {"lattice_angstrom": [[10.88, 0.0, 0.0], [0.0, 10.88, 0.0], [0.0, 0.0, 34.136]], "sites_fractional": [["Si", 0.0207, 0.017, 0.3918], ["Si", 0.213, 0.2309, 0.4014], ["Si", 0.9644, 0.4941, 0.403], ["Si", 0.2553, 0.7795, 0.3927], ["Si", 0.4776, 0.9475, 0.4101], ["Si", 0.7794, 0.272, 0.4016], ["Si", 0.511, 0.5461, 0.4003], ["Si", 0.7359, 0.73, 0.3976], ["Si", 0.118, 0.3846, 0.3624], ["Si", 0.3769, 0.1178, 0.3679], ["Si", 0.1264, 0.8852, 0.351], ["Si", 0.3668, 0.6303, 0.3562], ["Si", 0.6182, 0.3769, 0.3657], ["Si", 0.8706, 0.1295, 0.3576], ["Si", 0.6212, 0.8763, 0.3612], ["Si", 0.8713, 0.6239, 0.3562], ["Si", 0.0018, 0.2536, 0.3196], ["Si", 0.2614, 0.0106, 0.3182], ["Si", 0.9984, 0.7484, 0.3176], ["Si", 0.2468, 0.4963, 0.3191], ["Si", 0.4976, 0.2478, 0.3236], ["Si", 0.7472, 0.9992, 0.3197], ["Si", 0.5013, 0.7525, 0.3187], ["Si", 0.7423, 0.4947, 0.32], ["Si", 0.125, 0.125, 0.2789], ["Si", 0.375, 0.375, 0.2789], ["Si", 0.125, 0.625, 0.2789], ["Si", 0.375, 0.875, 0.2789], ["Si", 0.625, 0.125, 0.2789], ["Si", 0.875, 0.375, 0.2789], ["Si", 0.625, 0.625, 0.2789], ["Si", 0.875, 0.875, 0.2789], ["Si", 0.0, 0.0, 0.239], ["Si", 0.25, 0.25, 0.239], ["Si", 0.0, 0.5, 0.239], ["Si", 0.25, 0.75, 0.239], ["Si", 0.5, 0.0, 0.239], ["Si", 0.75, 0.25, 0.239], ["Si", 0.5, 0.5, 0.239], ["Si", 0.75, 0.75, 0.239], ["Si", 0.125, 0.375, 0.1992], ["Si", 0.375, 0.125, 0.1992], ["Si", 0.125, 0.875, 0.1992], ["Si", 0.375, 0.625, 0.1992], ["Si", 0.625, 0.375, 0.1992], ["Si", 0.875, 0.125, 0.1992], ["Si", 0.625, 0.875, 0.1992], ["Si", 0.875, 0.625, 0.1992], ["Si", 0.0, 0.25, 0.1594], ["Si", 0.25, 0.0, 0.1594], ["Si", 0.0, 0.75, 0.1594], ["Si", 0.25, 0.5, 0.1594], ["Si", 0.5, 0.25, 0.1594], ["Si", 0.75, 0.0, 0.1594], ["Si", 0.5, 0.75, 0.1594], ["Si", 0.75, 0.5, 0.1594], ["Si", 0.125, 0.125, 0.1195], ["Si", 0.375, 0.375, 0.1195], ["Si", 0.125, 0.625, 0.1195], ["Si", 0.375, 0.875, 0.1195], ["Si", 0.625, 0.125, 0.1195], ["Si", 0.875, 0.375, 0.1195], ["Si", 0.625, 0.625, 0.1195], ["Si", 0.875, 0.875, 0.1195], ["Si", 0.0013, 0.9971, 0.0776], ["Si", 0.2575, 0.2457, 0.0805], ["Si", 0.9964, 0.5004, 0.0793], ["Si", 0.248, 0.7536, 0.078], ["Si", 0.4986, 0.0002, 0.0781], ["Si", 0.7548, 0.2496, 0.0795], ["Si", 0.4981, 0.4967, 0.0798], ["Si", 0.7552, 0.7472, 0.0792], ["Si", 0.1307, 0.3718, 0.0445], ["Si", 0.3748, 0.1272, 0.0356], ["Si", 0.1228, 0.8731, 0.034], ["Si", 0.3742, 0.6234, 0.0397], ["Si", 0.6272, 0.374, 0.0408], ["Si", 0.8814, 0.129, 0.0376], ["Si", 0.6345, 0.8779, 0.0407], ["Si", 0.8747, 0.6229, 0.0358], ["Si", 0.0311, 0.2395, 0.0004], ["Si", 0.2246, 0.0282, 0.9954], ["Si", 0.0171, 0.7226, 0.9934], ["Si", 0.2241, 0.5149, 0.003], ["Si", 0.5337, 0.2287, 0.9993], ["Si", 0.7403, 0.0185, 0.9989], ["Si", 0.5272, 0.7293, 0.0057], ["Si", 0.723, 0.5156, 0.9984], ["N", 0.4157, 0.3256, 0.7454], ["O", 0.0687, 0.5566, 0.8906], ["O", 0.304, 0.2427, 0.5979], ["Nb", 0.6147, 0.8387, 0.8622], ["Nb", 0.7652, 0.1374, 0.5552], ["O", 0.8721, 0.7115, 0.6656], ["O", 0.0742, 0.9128, 0.6791], ["O", 0.4561, 0.9529, 0.8854], ["N", 0.4189, 0.0527, 0.732], ["N", 0.7438, 0.4451, 0.9543], ["O", 0.1135, 0.1204, 0.4097], ["Nb", 0.3321, 0.6843, 0.4648], ["O", 0.0027, 0.8123, 0.5023], ["O", 0.227, 0.286, 0.4463], ["Ti", 0.1578, 0.5512, 0.5478], ["Nb", 0.2801, 0.1123, 0.5628], ["Ti", 0.732, 0.1842, 0.7568], ["N", 0.9361, 0.097, 0.5802], ["Ti", 0.2298, 0.3592, 0.6294], ["N", 0.3735, 0.8323, 0.4213], ["O", 0.0562, 0.156, 0.8236], ["O", 0.2545, 0.5078, 0.6677], ["O", 0.2486, 0.7663, 0.9046], ["O", 0.8905, 0.2506, 0.7545], ["Ti", 0.3739, 0.0619, 0.8484], ["O", 0.2268, 0.5911, 0.4964], ["Nb", 0.6898, 0.0609, 0.4725], ["N", 0.8031, 0.9691, 0.9564], ["O", 0.482, 0.0999, 0.6528], ["O", 0.8475, 0.303, 0.5563], ["Ti", 0.4615, 0.5831, 0.8608], ["O", 0.4518, 0.6225, 0.6237], ["O", 0.2304, 0.9383, 0.5415], ["O", 0.6246, 0.2509, 0.7934], ["Ti", 0.2212, 0.7052, 0.7632], ["Nb", 0.4652, 0.1923, 0.7016], ["O", 0.1519, 0.373, 0.7406], ["Ti", 0.1216, 0.1479, 0.9159], ["O", 0.4941, 0.7334, 0.8918], ["O", 0.6294, 0.2287, 0.7129], ["O", 0.7943, 0.096, 0.8051], ["Nb", 0.1369, 0.8967, 0.6269], ["O", 0.9842, 0.3398, 0.9663], ["O", 0.7439, 0.7999, 0.8936], ["Ti", 0.8835, 0.892, 0.9209], ["O", 0.0006, 0.0389, 0.8961], ["O", 0.0035, 0.5905, 0.5694], ["Ti", 0.0127, 0.759, 0.691], ["N", 0.0436, 0.4041, 0.8129], ["O", 0.2469, 0.4302, 0.9616], ["O", 0.3486, 0.1375, 0.7991], ["N", 0.8771, 0.3788, 0.4156], ["O", 0.7587, 0.6801, 0.5969], ["O", 0.3342, 0.2984, 0.6766], ["O", 0.5264, 0.8196, 0.5834], ["Nb", 0.5362, 0.6112, 0.7768], ["O", 0.9699, 0.7814, 0.9517], ["O", 0.6155, 0.8577, 0.6508], ["N", 0.5488, 0.7012, 0.8227], ["Nb", 0.5462, 0.9865, 0.6164], ["Nb", 0.0452, 0.2663, 0.7798], ["O", 0.5173, 0.29, 0.9553], ["Ti", 0.2638, 0.0287, 0.7666], ["N", 0.094, 0.7026, 0.6416], ["Nb", 0.7127, 0.6972, 0.717], ["O", 0.6287, 0.6335, 0.411], ["O", 0.4247, 0.0203, 0.573], ["N", 0.6792, 0.0671, 0.598], ["Nb", 0.991, 0.9821, 0.5397], ["O", 0.1491, 0.1288, 0.751], ["Nb", 0.8295, 0.9197, 0.78], ["N", 0.1064, 0.5969, 0.9804], ["O", 0.0377, 0.8237, 0.868], ["N", 0.0998, 0.1381, 0.5276], ["O", 0.2862, 0.3373, 0.8269], ["O", 0.2382, 0.9603, 0.8229], ["O", 0.6402, 0.1596, 0.5178], ["O", 0.3248, 0.2191, 0.5201], ["Nb", 0.2931, 0.4277, 0.7196], ["N", 0.6913, 0.0092, 0.746], ["O", 0.8531, 0.8038, 0.7357], ["O", 0.6234, 0.627, 0.9897], ["Nb", 0.4457, 0.3099, 0.8021], ["Ti", 0.1433, 0.6955, 0.8673], ["Nb", 0.3783, 0.8524, 0.9242], ["Nb", 0.5372, 0.938, 0.7571], ["N", 0.7293, 0.269, 0.8831], ["N", 0.5562, 0.9814, 0.451], ["O", 0.2926, 0.5573, 0.8639], ["N", 0.4824, 0.4744, 0.8129], ["O", 0.6288, 0.1162, 0.9897], ["N", 0.2989, 0.8327, 0.6212], ["O", 0.6745, 0.01, 0.871], ["Nb", 0.3555, 0.8277, 0.5585], ["O", 0.2812, 0.8554, 0.7543], ["N", 0.2545, 0.6887, 0.5651], ["N", 0.5624, 0.7684, 0.7383], ["N", 0.6929, 0.574, 0.7532], ["O", 0.8121, 0.7704, 0.4375], ["O", 0.5467, 0.4847, 0.893], ["Nb", 0.2743, 0.6397, 0.6235], ["O", 0.4298, 0.5576, 0.4425], ["O", 0.9897, 0.5896, 0.4404], ["N", 0.1255, 0.1367, 0.9741], ["N", 0.9949, 0.8552, 0.5869], ["Nb", 0.6086, 0.705, 0.6242], ["Nb", 0.6382, 0.3668, 0.9216], ["Nb", 0.6754, 0.1605, 0.8465], ["O", 0.1657, 0.0553, 0.6053], ["O", 0.0971, 0.6768, 0.7292], ["Nb", 0.0074, 0.2557, 0.569], ["O", 0.5075, 0.9555, 0.8114], ["N", 0.8358, 0.0117, 0.5157], ["O", 0.6459, 0.6196, 0.6706], ["Nb", 0.0886, 0.4528, 0.9389], ["O", 0.1742, 0.7325, 0.433], ["O", 0.4056, 0.7655, 0.5066], ["Nb", 0.1615, 0.4197, 0.8532], ["Ti", 0.1836, 0.2634, 0.4975], ["O", 0.4912, 0.1932, 0.8523], ["O", 0.9954, 0.9235, 0.4287], ["O", 0.1098, 0.378, 0.5309], ["Nb", 0.985, 0.7642, 0.4518], ["O", 0.0687, 0.3144, 0.6177], ["O", 0.2485, 0.0939, 0.8847], ["O", 0.3457, 0.5846, 0.7487], ["O", 0.464, 0.7918, 0.9669], ["N", 0.1228, 0.3161, 0.899], ["Nb", 0.0727, 0.9854, 0.8407], ["O", 0.1708, 0.6901, 0.8132], ["N", 0.9947, 0.9327, 0.7956], ["Nb", 0.9389, 0.702, 0.6063], ["N", 0.7398, 0.1721, 0.4374], ["O", 0.7414, 0.8392, 0.8162], ["O", 0.2904, 0.9665, 0.9561], ["N", 0.2393, 0.4853, 0.5929]]}, "definitions": "The barrier for holes is the channel's valence edge less the insulator's, and that for electrons is the insulator's conduction edge less the channel's. By our own rule, the glass's valence edge passes over one filled level for every 20 anions, which in oxides usually puts it 0.2 to 0.7 eV under the highest, and with nitrogen can put it further. Its conduction edge passes over up to as many empty levels that are spread over fewer than ten atoms.", "notes_on_the_results": {"why_null": "Most of this design's stacks have no gap, so charge can cross their interfaces and pin the line-up. The mean barriers are left null, as are those of each stack with no gap."}, "run_times": ["r²SCAN and HSE06 on the channel's crystal in our DFT code (8 atoms): 26 s on 16 vCPUs (Intel Xeon).", "melt, quench and vibrations of the glass with PET-MAD, 6 runs (104 atoms): 1,913 to 2,524 s each on 4 vCPUs (AMD EPYC).", "r²SCAN relaxation of the glass in our DFT code, 6 runs (104 atoms): 261 to 782 s each on 16 vCPUs (AMD EPYC, Intel Xeon).", "levels of the glass in our DFT code, once with HSE06 and twice with dielectric-dependent PBE0, 6 runs (104 atoms): 285 to 558 s each on 16 vCPUs (AMD EPYC, Intel Xeon).", "melt and quench of the insulator on the channel with PET-MAD, 10 runs (224 atoms): 581 to 1,327 s each on 16 vCPUs (AMD EPYC, Intel Xeon).", "r²SCAN relaxation of the stack in our DFT code, 10 runs (224 atoms): 144 to 467 s each on 16 vCPUs (AMD EPYC, Intel Xeon)."]}